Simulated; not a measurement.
{"formula": "Sr3Pd4Ge2", "space_group": "C2/m", "property": "plasma frequency and Fermi velocity", "method": {"name": "r²SCAN", "program": "The DFT code and BoltzTraP2 26.3.1", "known_error": "In our tests on 28 metals, its plasma frequencies missed the measured ones by 13% in the median and were mostly too high, most of all in the magnets Fe and FeSn, at 1.7 and 2.6 times the measured."}, "notes": ["BoltzTraP2 interpolated the bands from 6332 irreducible k-points. The sums over the Fermi surface are at 300 K, without spin–orbit coupling. The plasma frequency is Drude's, unscreened. All electrons are taken to have one mean free path λ, which isn't calculated. Correlations that make electrons heavier are left out."], "structure": {"cell": {"a": 11.546, "b": 4.377, "c": 9.053, "beta": 111.33}, "sites": [["Sr", "2a", 0, 0, 0], ["Sr", "4i", 0.3757, 0, 0.3051], ["Pd", "4i", 0.1642, 0, 0.4352], ["Pd", "4i", 0.2797, 0, 0.9282], ["Ge", "4i", 0.3468, 0, 0.697]], "relaxed_in": "r²SCAN", "starting_structure": "a calculated one from the Alexandria database"}, "values": {"plasma_frequency_eV": 3.17, "rms_fermi_velocity_1e5_m_per_s": 4.31, "resistivity_times_mean_free_path_1e-16_ohm_m2": 22.7, "lowest_plasma_frequency_eV": 1.73, "highest_plasma_frequency_eV": 4.01, "resistivity_times_mean_free_path_along_best_axis_1e-16_ohm_m2": 14.6, "resistivity_times_mean_free_path_along_worst_axis_1e-16_ohm_m2": 65.5}, "ground_state": {"method": "r²SCAN", "program": "dft", "energy_above_hull_meV_per_atom": 41, "magnetic_order": "none"}, "notes_on_the_results": {"notes": ["The plasma frequency is 4.01 eV along b, 3.34 at 9° from c and 1.73 at 9° from the normal to the bc plane, with a root mean square of 3.17. On their own k-mesh, these sums have 0.49 states per eV and atom at the Fermi level.", "The resistivity times λ is 14.6 × 10⁻¹⁶ Ω m² along b, 20.7 at 12° from c and 65.5 at 12° from the normal to the bc plane, with a harmonic mean of 22.7."]}, "run_times": {"this_property": ["r²SCAN single point with band energies, 14 runs (9 atoms, 240 k-points): from 14 s (bands at 128 k-points) to 44 s (bands at 1,267 k-points) on 16 vCPUs, summing to 6.9 min.", "BoltzTraP2, band interpolation and Boltzmann transport, 4 runs (9 atoms, 5 bands): from 3 s (262 irreducible k-points) to 14 s (2,018 irreducible k-points) on 4 vCPUs (AMD EPYC), summing to 26 s.", "BoltzTraP2, band interpolation and Boltzmann transport (9 atoms, 5 bands, 6,332 irreducible k-points): 1.9 min on 32 vCPUs (AMD EPYC).", "Together these used 2.9 vCPU-hours."]}}